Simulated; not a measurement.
{"formula": "SnS2", "space_group": "R-3m", "property": "refractive index and optical absorption", "method": {"name": "r²SCAN+rVV10 by independent particles, moved to HSE06's gap, without excitons, local fields, phonons or spin–orbit coupling", "program": "dft", "known_error": "In our tests on 54 crystals with direct gaps over 1.2 eV, it missed the refractive index measured below the gap by 3% on average, while Abbe numbers were about a quarter too high, and absorption near the edge was often only half the measured."}, "notes": ["Local fields would lower the index and the absorption most for light polarised perpendicular to its layers. In our tests on four layered semiconductors, that index less the one within the layers was 0.2 to 0.6 too high, so a large birefringence may be half the real one, and a small one many times too small or of the wrong sign.", "The onsets share the error of HSE06's gap. In our tests on 150 semiconductors to which it gave 1 to 4 eV, HSE06 missed the measured gap by 0.3 eV on average, and was up to about 1 eV too narrow in ionic ones.", "Coordinates of k are in the reciprocal axes of the conventional cell.", "The remaining notes are on the crystal's structure and ground state.", "The gap in r²SCAN+rVV10 is typically 20 to 30% too narrow, by our tests."], "structure": {"cell": {"a": 3.661, "c": 53.7}, "sites": [["Sn", "3a", 0, 0, 0], ["Sn", "6c", 0, 0, 0.4445], ["S", "6c", 0, 0, 0.1385], ["S", "6c", 0, 0, 0.2494], ["S", "6c", 0, 0, 0.3606]], "relaxed_in": "r²SCAN+rVV10", "starting_structure": "a calculated one from the Materials Cloud three-dimensional crystals database, as copied in the data set Massive Atomic Diversity"}, "values": {"refractive_index_at_long_wavelengths": 2.64, "electronic_permittivity": 6.97, "refractive_index_at_589_nm": 2.84, "refractive_index_at_589_nm_by_polarisation": {"across c": 2.87, "along c": 2.77}, "birefringence_at_long_wavelengths": 0.12, "birefringence_at_589_nm": 0.099, "abbe_number": null, "onset_of_direct_absorption_at_1_per_μm_eV": 2.71, "onset_above_band_gap_eV": 0.44, "onset_of_direct_absorption_at_10_per_μm_eV": 3.14, "direct_absorption_at_589_nm_per_μm": 0, "efficiency_of_an_ideal_solar_cell_0.5_μm_thick_by_direct_absorption_percent": 7.4}, "measured": ["Measured on SnS2 (P-3m1): electronic permittivity 7.6 (in the basal plane, infrared reflectivity).", "Measured on SnS2 (P-3m1): refractive index 2.16 (along c).", "Measured on SnS2 (P-3m1): refractive index 2.85 (in the basal plane).", "Measured on SnS2 (P-3m1): refractive index 2.16 (at 589 nm, least principal value).", "Measured on SnS2 (CdI2 type, P-3m1): size of the birefringence 0.69 (single crystal, at 690 nm)."], "ground_state": {"method": "r²SCAN+rVV10", "program": "dft", "energy_above_hull_meV_per_atom": 0, "magnetic_order": "none"}, "notes_on_the_results": {"notes": ["Every transition is moved up by 0.53 eV, which makes the least direct gap 2.50 eV, as in HSE06. The band gap in HSE06 is 2.26 eV, and without phonons nothing is absorbed between the two.", "The transition across r²SCAN+rVV10's least direct gap, at the zone-boundary point k = (0, 0.5, 1), is forbidden or nearly so: its Kane energy 2|p|²/m is under 0.01 eV. The first transition at that point whose mean Kane energy is 1 eV or more lies 0.28 eV higher.", "The polarisations' onsets lie close together: their spread, from where one reaches 1 per μm to where all do, is 0.02 eV.", "Up to 10 eV, the mean ε₂, smoothed, has peaks of 12 at 5.1 eV and 13 at 6.5 eV.", "The mean index rises by 0.2124 from 656 to 486 nm, for an Abbe number of 8.7, which doesn't count, since the crystal absorbs at or near those wavelengths.", "Sunlight (AM1.5G) offers 9.5 mA/cm² above the band gap of 2.26 eV, of which a film 500 nm thick on a mirror, with no reflection at its front, absorbs 4.1. With only the radiative loss of a perfect absorber with that gap, a film's efficiency would be 7.4%."]}, "run_times": {"this_property": ["HSE06 single point with band energies (9 atoms, 49 k-points, bands at 2 k-points): 21 s on 16 vCPUs (AMD EPYC).", "r²SCAN+rVV10 single point with independent-particle optics, 2 runs (9 atoms, 100 k-points): 10 s (1 k-point for the optics, 16 empty bands) and 80 s (40 empty bands) on 4 vCPUs (AMD EPYC).", "Together these used 12 vCPU-minutes."]}}